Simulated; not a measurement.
{"property": "core-level binding energies and their shifts (XPS)", "surface": "Ru(0001), with a quarter layer of O in hcp hollows (2×2)", "species": "RuO4 (ruthenium tetroxide), adsorbed whole. 2 of its O are each bonded to 3 Ru of the surface; 1 of its O is bonded to 2 Ru of the surface.", "structure_from": "r²SCAN+rVV10 in our DFT code relaxed it, after a search with a learned potential. It's the lowest structure found in which the adsorbate stays whole, but the search also met a lower product of a reaction. In that functional it lies at -3.77 eV from the clean slab and the free adsorbate.", "series": ["Core levels after adsorption of compounds of Ru on Ru(0001), with a quarter layer of O in hcp hollows (2×2), changing the ligands", "Core levels after adsorption of RuO4 on metals with adsorbed O, changing the metal, with its usual cover of O", "Core levels after adsorption of RuO4 on the metals, nitrides and oxides that meet in selective deposition, changing the surface", "Core levels after adsorption of RuO4 on Ru(0001), changing how the surface is ended"], "slab": "The slab was cut from the bulk crystal, with 4 atomic layers. The lowest 2 are held at the bulk's places. Here its cell has 65 Ru and 8 O in all, on 1.01 nm², which makes 0.99 of the added species per nm².", "definition": "A binding energy is the energy that takes one electron out of that atom's core shell, with the other electrons relaxed and the nuclei held, as in the main line of an X-ray photoelectron spectrum (XPS). It counts from the Fermi level. For a shift from a gas, the clean face's work function is added. A shift is this line less the other, so that a positive one is a higher binding energy. Its initial-state part is the change in the depth of the shell's Kohn–Sham level without a hole, and its final-state part is the rest, which is negative where the hole is better screened. Satellites, multiplets and vibrations are left out.", "method": "Plane-wave PAW DFT in VASP 6.6.1, in r²SCAN, RPBE and PBEsol, all on that one structure, with a cutoff of 450 eV, real-space projectors, Gaussian smearing of 0.15 eV, a shifted 3×3 mesh, and the Coulomb kernel cut off across the vacuum. The PAW files are Ru and O. Each energy is the difference of two self-consistent total energies, with and without the hole (ΔSCF). The hole is spherical and has no spin, and the rest of the core is frozen. The runs have no spin. The electron goes to the Fermi level. Our own classical correction, for a charge and its mirror image with the calculated dipole, takes out the repulsion of the hole's periodic images. Charges are Bader's, from critic2, and count the hole's own. They're only a rough guide to a shift, since a hole makes its atom's basin swell, and the border between two atoms of one element moves easily. So a species' gain of Bader electrons overstates what the hole draws from the slab, most of all where its atom is bonded to the surface. A bond here is a distance within about 0.4 Å of the sum of two covalent radii.", "scale": "The calculation gives only differences, so each functional is made to match one measured line of each element, which no shift depends on: Ru 3d5/2 at 280 eV from the Fermi level in ruthenium (as given by the X-Ray Data Booklet); O 1s at 539.9 eV in H2O gas (as given by Ozaki et al., 2016).", "known_errors": "Our lab check was on faces of metals, clean and with atoms or small molecules. r²SCAN missed 19 measured shifts of the substrate's own top atoms by 0.07 eV on average, or 20% of their mean size (RPBE by 0.06 eV and PBEsol by 0.06 eV), and by 0.1 at most, and had the right sign in 15 of the 15 of 0.2 eV or more. It missed 34 binding energies by 0.20 eV on average, or 0.05% (RPBE by 0.26 eV and PBEsol by 0.27 eV), and by 0.7 at most. In a change of those from one species or surface to another it missed by 0.29 eV, or 23% of the changes' mean size. That met our own marks. It had no case like this one, with such a species on this sort of substrate, so these values' errors may be larger. A transition metal's own line in a compound is less sure: r²SCAN missed 6 measured shifts of Ti, Cr, Fe and Co between gases by 0.45 eV on average, or 18% (HSE06 by 0.30 eV). On the molecules by which we chose the PAW files, r²SCAN's shifts differed on average from those of all-electron PySCF, whose whole core relaxes, by 0.34 eV for Ru (5%; 3 molecules; 0.07 eV in the final-state part alone) and 0.03 eV for O (2%; 8 molecules; 0.05 eV in the final-state part alone). In tests on Al, Cu or Ru, a line moved by 0.02 eV on average and 0.07 at most with the holes twice as far apart, at the same coverage (6 holes, in PBEsol); by 0.01 eV on average and 0.02 at most with a finer k-mesh (6 holes, in PBEsol); by 0.04 eV on average and 0.14 at most with a cutoff of 600 eV and exact projectors (6 holes, in r²SCAN). At the top of a tall species the holes' distance moved one by 0.11 eV. No thicker slab of a metal was tested. No shift of a surface species from a free molecule was checked against measurements, and such a one also has the error of the face's vacuum level. The lines are for this coverage, and include the field of the species in the other cells. In three PBEsol tests outside metals, a quarter of the coverage moved a line by 0.14 to 0.37 eV, or 14 to 27% of the species' change to the vacuum level. A line also depends on its structure: bonds 0.02 Å shorter moved one molecule's Hf 4f by 0.22 eV.", "doubts_on_the_structure": ["It counts as whole, but has 2 Ru–O bonds stretched by over 18%, and so has gone part of the way to a reaction."], "substrate": {"about": "Its own lines are of a hole in a supercell of 96 atoms of the bulk crystal, at the slab's calculated lattice. The scales' crystals have lattices of their own, so even a pure metal's line can differ a little from the one that sets its scale.", "binding_energy_eV": {"Ru 3d5/2": {"r²SCAN": 279.99, "RPBE": 280.0, "PBEsol": 279.99}}, "clean_face's_work_function_eV": {"r²SCAN": 5.21, "RPBE": 5.02, "PBEsol": 5.3}, "work_function_with_the_species_in_r²SCAN_eV": 5.65}, "lines": [{"line": "Ru 3d5/2", "atom": "Ru1", "which_is": "Ru in RuO4, bonded to 4 O", "atoms_like_it_with_itself": 1, "bond_lengths_ang": {"O": [1.65, 1.94, 1.98, 1.99]}, "height_over_the_clean_face's_outermost_heavy_atom_ang": 1.5, "binding_energy_eV": {"r²SCAN": 281.41, "RPBE": 281.18, "PBEsol": 281.14}, "shifts": [{"from": "the substrate's own line", "eV": {"r²SCAN": 1.42, "RPBE": 1.19, "PBEsol": 1.15}, "initial-state_part_in_r²SCAN_eV": 1.06, "final-state_part_in_r²SCAN_eV": 0.36}, {"from": "free RuO4's Ru bonded to 4 O", "eV": {"r²SCAN": -9.03, "RPBE": -8.68, "PBEsol": -8.4}, "initial-state_part_in_r²SCAN_eV": -4.99, "final-state_part_in_r²SCAN_eV": -4.04}], "in_r²SCAN": {"bader_charge_without_and_with_the_hole_e": [1.58, 1.18], "species'_gain_of_bader_electrons_with_the_hole": 1.05, "correction_for_the_hole's_images_already_included_eV": 0.0}}, {"line": "O 1s", "atom": "O2", "which_is": "O in RuO4, bonded to Ru, and to 3 Ru of the surface", "atoms_like_it_with_itself": 2, "bond_lengths_ang": {"Ru": [1.98], "surface Ru": [2.08, 2.15, 2.16]}, "height_over_the_clean_face's_outermost_heavy_atom_ang": 0.3, "binding_energy_eV": {"r²SCAN": 530.29, "RPBE": 530.41, "PBEsol": 530.68}, "shifts": [{"from": "free RuO4's O bonded to Ru", "eV": {"r²SCAN": -3.82, "RPBE": -3.73, "PBEsol": -3.44}, "initial-state_part_in_r²SCAN_eV": -0.52, "final-state_part_in_r²SCAN_eV": -3.3}], "in_r²SCAN": {"bader_charge_without_and_with_the_hole_e": [-0.89, -0.67], "species'_gain_of_bader_electrons_with_the_hole": 0.82, "correction_for_the_hole's_images_already_included_eV": 0.0}}, {"line": "O 1s", "atom": "O3", "which_is": "O in RuO4, bonded to Ru, and to 2 Ru of the surface", "atoms_like_it_with_itself": 1, "bond_lengths_ang": {"Ru": [1.94], "surface Ru": [2.08, 2.09]}, "height_over_the_clean_face's_outermost_heavy_atom_ang": 0.5, "binding_energy_eV": {"r²SCAN": 529.88, "RPBE": 530.02, "PBEsol": 530.27}, "shifts": [{"from": "free RuO4's O bonded to Ru", "eV": {"r²SCAN": -4.22, "RPBE": -4.11, "PBEsol": -3.83}, "initial-state_part_in_r²SCAN_eV": -0.85, "final-state_part_in_r²SCAN_eV": -3.37}], "in_r²SCAN": {"bader_charge_without_and_with_the_hole_e": [-0.86, -0.65], "species'_gain_of_bader_electrons_with_the_hole": 0.82, "correction_for_the_hole's_images_already_included_eV": 0.0}}, {"line": "O 1s", "atom": "O4", "which_is": "O in RuO4, bonded to Ru", "atoms_like_it_with_itself": 1, "bond_lengths_ang": {"Ru": [1.65]}, "height_over_the_clean_face's_outermost_heavy_atom_ang": 3.1, "binding_energy_eV": {"r²SCAN": 529.64, "RPBE": 529.74, "PBEsol": 529.88}, "shifts": [{"from": "free RuO4's O bonded to Ru", "eV": {"r²SCAN": -4.46, "RPBE": -4.39, "PBEsol": -4.23}, "initial-state_part_in_r²SCAN_eV": -1.06, "final-state_part_in_r²SCAN_eV": -3.4}], "in_r²SCAN": {"bader_charge_without_and_with_the_hole_e": [-0.61, -0.5], "species'_gain_of_bader_electrons_with_the_hole": 0.89, "correction_for_the_hole's_images_already_included_eV": -0.01}}, {"line": "Ru 3d5/2", "atom": "Ru5", "which_is": "surface Ru bonded to 9 Ru, and to 2 O of the species", "atoms_like_it_with_itself": 1, "bond_lengths_ang": {"Ru": "2.54 to 2.74", "species O": [2.15, 2.15]}, "height_over_the_clean_face's_outermost_heavy_atom_ang": -1.3, "binding_energy_eV": {"r²SCAN": 279.84, "RPBE": 279.87, "PBEsol": 279.88}, "shifts": [{"from": "the substrate's own line", "eV": {"r²SCAN": -0.16, "RPBE": -0.13, "PBEsol": -0.11}, "initial-state_part_in_r²SCAN_eV": -0.02, "final-state_part_in_r²SCAN_eV": -0.14}], "in_r²SCAN": {"bader_charge_without_and_with_the_hole_e": [0.33, 0.0], "correction_for_the_hole's_images_already_included_eV": 0.0}}, {"line": "Ru 3d5/2", "atom": "Ru6", "which_is": "surface Ru bonded to O and 9 Ru, and to O of the species", "atoms_like_it_with_itself": 6, "bond_lengths_ang": {"O": [2.03], "Ru": "2.55 to 2.86", "species O": [2.08]}, "height_over_the_clean_face's_outermost_heavy_atom_ang": -1.1, "binding_energy_eV": {"r²SCAN": 280.26, "RPBE": 280.23, "PBEsol": 280.24}, "shifts": [{"from": "the substrate's own line", "eV": {"r²SCAN": 0.26, "RPBE": 0.24, "PBEsol": 0.24}, "initial-state_part_in_r²SCAN_eV": 0.31, "final-state_part_in_r²SCAN_eV": -0.05}], "in_r²SCAN": {"bader_charge_without_and_with_the_hole_e": [0.42, 0.09], "range_of_the_like_atoms'_initial-state_shifts_from_this_one_eV": [-0.04, 0.07], "correction_for_the_hole's_images_already_included_eV": 0.0}}], "agreement_of_the_functionals": {"shifts_whose_sign_they_agree_on": 7, "shifts_whose_sign_they_disagree_on": 0, "their_mean_span": "0.28 eV, or 8% of the shifts' mean size"}, "clean_face's_top_atoms'_binding_energies_in_r²SCAN_eV": ["O bonded to 3 Ru, 0.0 Å deep: 530.12", "Ru bonded to O and 9 Ru, 1.1 Å deep: 280.10", "Ru bonded to 9 Ru, 1.2 Å deep: 279.49", "Ru bonded to 12 Ru, 3.2 Å deep: 280.20"], "structure": {"about": "In Å, with z along the outward normal. The atoms with lines are numbered, and the rest of the species and the slab's nearest atoms follow.", "cell_ang": [[10.788, 0.0, 0.0], [-5.394, 9.343, 0.0], [0.0, 0.0, 21.0]], "atoms": ["Ru1 0.00 0.00 0.00", "O2 -0.13 -1.58 -1.20", "O3 1.46 0.84 -0.98", "O4 0.03 0.02 1.65", "Ru5 -0.22 -0.13 -2.78", "Ru6 2.50 -0.03 -2.56", "O -1.43 0.68 -1.20", "O 2.60 -1.73 -1.46", "Ru -1.61 2.21 -2.59", "Ru 1.11 -2.51 -2.59", "Ru 1.23 2.18 -2.56", "Ru -2.93 -0.04 -2.57", "Ru -1.49 -2.52 -2.58", "Ru 1.18 0.68 -4.74", "Ru -0.19 -1.74 -4.76", "Ru -1.60 0.70 -4.76", "Ru 3.80 2.19 -2.65", "Ru 3.82 0.67 -4.72", "Ru 5.20 -0.12 -2.72", "Ru 2.50 -1.68 -4.75", "O -0.19 3.11 -1.46", "Ru 3.94 -2.50 -2.64", "O -2.99 -1.74 -1.46", "Ru -4.19 2.19 -2.64", "Ru -0.20 -4.73 -2.64"]}, "run_times": ["the ground state of a slab in VASP, in PBEsol and then RPBE and then r²SCAN (73 atoms): 2,767 s on 16 vCPUs (AMD EPYC).", "a core hole of a slab in VASP, in PBEsol and then RPBE and then r²SCAN, 6 runs (73 atoms): 1,772 to 3,210 s each on 16 vCPUs (AMD EPYC, Intel Xeon)."]}